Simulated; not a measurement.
{"formula": "CsGeCl3", "space_group": "R3m", "property": "relaxed structure and ground state", "method": {"name": "RPBE", "program": "dft", "in_general": "The crystal is relaxed with density functional theory in a plane-wave PAW code, using RPBE, a GGA functional, with spin. DFT starts from a learned potential's guess (PET-MAD or PET-OMat) where that lies near the starting structure, and from the starting structure too where the guess goes far. A few collinear magnetic orders are tried wherever a moment survives, and the relaxation keeps the starting symmetry unless such an order lowers it. All this is at 0 K, for perfectly ordered crystals, without zero-point energy, spin–orbit coupling, a Hubbard U or long-range dispersion forces."}, "values": {"volume_Å3_per_atom": 44.0, "density_g_per_cm3": 2.35, "formation_energy_eV_per_atom": -1.369, "band_gap_eV": 3.31, "least_direct_gap_eV": 3.31, "magnetic_order": "none"}, "structure": {"cell": {"a": 7.863, "c": 12.325}, "sites": [["Cs", "3a", 0, 0, 0], ["Ge", "3a", 0, 0, 0.5278], ["Cl", "9b", 0.1513, 0.8487, 0.4309]], "relaxed_in": "RPBE", "starting_structure": "a calculated one from the Materials Project", "before_relaxation": {"space_group": "R3m", "cell": {"a": 7.694, "c": 9.535}, "sites": [["Cs", "3a", 0, 0, 0], ["Ge", "3a", 0, 0, 0.4829], ["Cl", "9b", 0.1506, 0.8494, 0.351]]}}, "notes_on_the_results": {"notes": ["Relaxed CsGeCl₃: space group R3m, 5 atoms in the primitive cell, 44.00 Å³ per atom, 2.35 g/cm³", "Neighbours: Cs has 9 Cl (3 at 3.82 and 6 at 4.12 Å). Ge has 3 Cl at 2.38 Å [GeCl₃ trigonal pyramid]. Cl has 1 Ge at 2.38 Å and 3 Cs (1 at 3.82 and 2 at 4.12 Å).", "DFT ends in this structure from a learned potential's guess, which lay near the starting structure.", "Formation energy: −1.369 eV per atom, from bcc Cs (space group Im-3m), Ge (space group Fd-3m) and Cl₂ molecules.", "Magnetism: no moments survive from a start with parallel spins.", "Band gap (RPBE): 3.31 eV, direct, at the zone-boundary point k = (0, 0, 1.5). Here k is in the reciprocal axes of the conventional cell."]}, "run_times": {"this_calculation": ["RPBE single point (5 atoms, 54 k-points, spin-polarised): 5 s on 4 vCPUs (AMD EPYC).", "RPBE relaxation, 3 runs (5 atoms): from 4 s (50 k-points, 2 steps) to 10 s (54 k-points, 13 steps) on 4 vCPUs (AMD EPYC), summing to 21 s.", "RPBE single point with band energies, 2 runs (5 atoms, 50 k-points): 4 s (bands at 3 k-points) and 6 s (bands at 61 k-points) on 4 vCPUs (AMD EPYC).", "Together these used 2.4 vCPU-minutes."]}}